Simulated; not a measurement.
{"formula": "InGeO3", "space_group": "P-31m", "property": "point defect", "of": {"defect": "interstitial H"}, "method": {"name": "DD-RSH-CAM supercell at one k-point, with the atoms held where r²SCAN left them after a search in PBEsol, and corrected for its size", "program": "VASP 6.6.1, with our DFT code for the band gap and the permittivities, and pydefect 0.10.1 for the correction", "known_error": "Hydrogen's levels were 0.13 eV from measured ones on average in eight semiconductors."}, "notes": ["Charges from +1 to −1 were calculated, in a supercell of 80 atoms whose images lie 10.6 Å apart. There, at one mean-value k-point, away from Γ, VASP relaxed twelve defect structures with PBEsol, and then, with r²SCAN, the best at each charge that the defect held. A relaxation stops, often at its first step in the second functional, once it is predicted to gain under 4 meV more in the first or 8 meV in the second, and that gain is counted. One that runs out of steps may have up to 50 meV left. The size correction (after Kumagai and Oba) uses a static permittivity of 7.9 to 10.6 by axis.", "VASP then ran DD-RSH-CAM on four of the defect's structures and on the perfect cell, with the atoms held. Those are the states that were stable in r²SCAN or might become so, and the hybrid hasn't tested any other charge. The valence-band top is the perfect cell's highest level, moved by r²SCAN's step from its k-point to the true top, and the gap of 4.1 eV is DD-RSH-CAM's by our DFT code. DD-RSH-CAM's share of exact exchange falls from 100% at short range to 26% at long range, which is the inverse of the crystal's electronic permittivity, and is half way between at 0.4 Å.", "Only its likeliest places were calculated, so a lower one may have been missed. Only the nearest neighbours are listed, so longer bonds may be left out.", "The remaining notes are on the crystal's structure and ground state.", "The gap of an oxide of Zn, Cd, In or tetravalent Sn in r²SCAN is often half the real one."], "caution": "Some of these results are doubtful; see the notes after them.", "structure": {"cell": {"a": 5.316, "c": 5.959}, "sites": [["In", "2c", "1/3", "2/3", 0], ["Ge", "2e", 0, 0, 0.2967], ["O", "6k", 0.317, 0, 0.1973]], "relaxed_in": "r²SCAN", "starting_structure": "a calculated one from the Alexandria database"}, "values": {"host_band_gap_eV": 4.09, "stable_charges": [1, 0], "transition_levels": [{"charges": "+1/0", "above_valence_band_eV": 4.04, "below_conduction_band_eV": 0.05, "kind": "shallow donor"}]}, "ground_state": {"method": "r²SCAN", "program": "our DFT code", "energy_above_hull_meV_per_atom": 82, "magnetic_order": "none"}, "notes_on_the_results": {"notes": ["As the Fermi level rises through the gap, the defect's charge goes from +1 to 0. (+1/0) is shallow: no deeper state of its electron was found, and a hydrogen-like model with a calculated band mass of 0.26 free-electron masses binds it by roughly 0.047 eV. No negative state was found to be stable in the gap (though the crossing (+1/−1) lies only 0.38 eV inside the conduction band).", "Counting from the valence-band top, the study from r²SCAN's energies, in HSE06's gap of 2.7 eV, has (+1/0) shallow, about 0.047 eV from the conduction-band bottom by a hydrogen-like model.", "At a charge of +1, it has 1 O at 0.97 Å.", "These further numbers aren't settled. Another state at a charge of 0 isn't counted, since some of the charge is in a band. If it is counted, then by DD-RSH-CAM's own states, at +1, 0 and −1, (+1/0) lies 0.18 eV inside the conduction band. The energy of so spread an electron depends on the cell. At its one k-point, the perfect crystal's lowest empty level lies 0.71 eV above the conduction-band bottom, and the electron gains up to 0.44 eV by exchange with itself.", "A shallow level's depth isn't the hybrid's own, since the model takes its mass and permittivity from the study in r²SCAN. In our tests on nine oxides of Zn, Cd or main-group metals, DD-RSH-CAM's gap was always wider than the measured one, by 0.7 eV on average. So this gap may be too wide, and levels may lie nearer one edge or both than is given."]}, "run_times": {"this_property": ["Our DFT code, r²SCAN DFPT permittivity and Born charges with their ground state (10 atoms, 5×5×5 k-mesh, further k-points of its own for the field's response): 20 s on 16 vCPUs (AMD EPYC).", "Our DFT code, RPA@r²SCAN dielectric matrix at one q-point with its ground state (10 atoms, 3 k-points, 1,309 empty bands, 150 eV screening cutoff): 10 s on 16 vCPUs (AMD EPYC).", "Our DFT code, DD-RSH-CAM single point (10 atoms, 81 k-points): 30 s on 16 vCPUs (AMD EPYC).", "Our DFT code, DD-RSH-CAM's screened stand-in single point with band energies (10 atoms, 81 k-points, bands at 2 k-points): 47 s on 16 vCPUs (AMD EPYC).", "Our DFT code, r²SCAN single point (10 atoms, 81 k-points): 6 s on 4 vCPUs (AMD EPYC).", "Our DFT code, HSE06 single point with band energies (10 atoms, 81 k-points, bands at 2 k-points): 32 s on 16 vCPUs (AMD EPYC).", "Our DFT code, r²SCAN single point with band energies (10 atoms, 180 k-points, bands at 4 k-points): 7 s on 4 vCPUs (AMD EPYC).", "Our DFT code, r²SCAN DFPT Γ-point phonons, permittivity and Born charges with their ground state (10 atoms, 5×5×5 k-mesh, further k-points of its own for the field's response): 1.7 min on 4 vCPUs (Intel Xeon 6975P-C).", "pydefect, finite-size charge corrections, 15 runs: 2 to 3 s each on 4 vCPUs (AMD EPYC), summing to 31 s.", "Its runs, timed or not, include those on the perfect crystal, and the semilocal search for the defect's structures."]}}